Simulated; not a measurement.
{"formula": "AgInS2", "space_group": "Pna2_1", "property": "point defect", "of": {"defect": "Ag on In's site"}, "method": {"name": "r²SCAN supercell at one k-point, searched from several starting structures in PBEsol, corrected for its size, and set against HSE06's band edges", "program": "VASP 6.6.1, with our DFT code for the band edges and the permittivity, and pydefect 0.10.1 for the correction", "known_error": "This sort of defect wasn't checked systematically, but donors' levels deeper than 0.1 eV were 0.4 eV from measured ones on average, and anion vacancies' 0.6 eV; formation energies were 0.5 eV off for Schottky and Frenkel pairs, nearly all in halides, and a like calculation of neutral oxygen vacancies was 0.8 eV off."}, "notes": ["Charges from +2 to −4 were calculated, in a supercell of 48 atoms whose images lie 9.8 Å apart. There, at one mean-value k-point, away from Γ, VASP relaxed 20 defect structures with PBEsol, and then, with r²SCAN, the best at each charge that the defect held. A relaxation stops, often at its first step in the second functional, once it is predicted to gain under 4 meV more in the first or 8 meV in the second, and that gain is counted. One that runs out of steps may have up to 50 meV left. The size correction (after Kumagai and Oba) uses a static permittivity of 9.1 to 9.7 by axis.", "Only the nearest neighbours are listed, so longer bonds may be left out.", "The remaining notes are on the crystal's structure and ground state.", "r²SCAN puts Cu's and Ag's filled d levels too high, so such a compound's gap is typically 0.6 to 1.1 eV too narrow, and can close."], "caution": "Some of these results are doubtful; see the notes after them.", "structure": {"cell": {"a": 7.049, "b": 8.297, "c": 6.744}, "sites": [["Ag", "4a", 0.0883, 0.124, 0], ["In", "4a", 0.0771, 0.6258, -0.0046], ["S", "4a", 0.0719, 0.6217, 0.3637], ["S", "4a", 0.0892, 0.1285, 0.3786]], "relaxed_in": "r²SCAN", "starting_structure": "a measured one from the Crystallography Open Database"}, "values": {"host_band_gap_eV": 1.6, "stable_charges": null, "transition_levels": [{"charges": "0/-1", "above_valence_band_eV": null, "below_conduction_band_eV": null}, {"charges": "-1/-2", "above_valence_band_eV": 1.34, "below_conduction_band_eV": 0.26}], "formation_energy_with_fermi_level_at_valence_band_top_eV": {"0": null, "-1": 1.89, "-2": 3.23}, "formation_energy_with_fermi_level_in_mid_gap_eV": 1.09, "growth_for_these_energies": {"favours_the_defect": "most", "chemical_potentials_from_elements_at_0_K_eV": {"Ag": -0.17, "In": -2.06}, "in_equilibrium_with": ["solid Ag₂S from the Materials Project", "solid AgS₂ (structure by analogy)"]}, "opposite_growth": {"chemical_potentials_from_elements_at_0_K_eV": {"Ag": 0.0, "In": -0.94}, "in_equilibrium_with": ["elemental Ag", "solid AgIn₅S₈ from the Materials Project"], "adds_to_formation_energy_eV": 0.95}, "unpaired_electrons": {"0": 0, "-1": 1, "-2": 0}}, "ground_state": {"method": "r²SCAN", "program": "our DFT code", "energy_above_hull_meV_per_atom": 0, "magnetic_order": "none"}, "notes_on_the_results": {"notes": ["Aligned by the mean electrostatic potential, HSE06's valence-band top lies 0.47 eV below r²SCAN's, and its conduction-band bottom 0.18 eV above r²SCAN's, whose gap is 0.96 eV with the supercell's settings. Unless it is said below, a deep level stays put while those edges move, so its depth changes by that edge's shift.", "It isn't known whether the defect can turn positive.", "At a charge of −2, it has 4 S at 2.52 Å, where In had 4 S at 2.48 Å. At a charge of −1, with one unpaired electron and 50% of the atoms' spin on one Ag and three S, it has 4 S at 2.50 Å, where In had 4 S at 2.48 Å. At a charge of 0, it has 4 S at 2.47 to 2.51 Å, where In had 4 S at 2.48 Å.", "The following capture's numbers are only for information, and aren't settled, since the energy of one of its two charges isn't. At a charge of 0 the defect can capture an electron from the conduction-band bottom, which frees 0.86 eV. The atoms then move, by 1.7 amu^½ Å in mass-weighted distance, and give 0.10 eV to phonons, so the emission peaks at 0.76 eV. Of that relaxation, 0.07 eV is the correction for the cell's size, mostly for the ions' polarisation beyond it. The motion and its forces are only those within the cell. They relax too little within the cell for the phonons' energy to be told from noise, but by a classical estimate the band is 0.17 eV wide at half its height at 300 K. As it came, that energy is 31 meV, for a Huang–Rhys factor of 3.3, which is only for information. The two states' parabolas cross 1.4 eV up, which is the classical barrier to capture without light. Any error in HSE06's gap passes into these energies. With so little relaxation the barrier can't be told from noise either. In our tests in GaN, this method's emission peaks were 0.15 to 0.9 eV too low.", "Where Ag has a partly filled d or f shell, its levels are less sure, since r²SCAN misplaces such a shell. That near the conduction-band bottom, and at so high a charge, (−1/−2) may not lie in the gap at all, given the error of the correction for the cell's size.", "This method gives each carrier all of its band edge's move from r²SCAN to HSE06, or none of it, though a carrier may really take a part. Carriers that several atoms near the defect share are given none, which may leave the calculated state too low at a charge of +2, +1, 0 and −1. Carriers in a wide orbital are given all of it, which raises the calculated state by 0.9 eV at a charge of +2 and 0.5 eV at +1, and may be too much. So the energy at a charge of +2, +1 or 0 turns on that, and isn't settled. That leaves the list of stable charges and the level (0/−1) unsettled.", "These numbers aren't settled, and are only for information. Counted from the valence-band top, the runs put the level (0/−1) at 0.74 eV.", "Another form of this crystal is 1 meV per atom lower, so this one may be unstable to a distortion that this supercell can't hold.", "With two or more holes, this defect may have a lower structure than the search found, since the atoms around it can then bond or move in more ways than were tried. So the values that this is likeliest to change aren't given, and the others are for the structures that were found."]}, "run_times": {"this_property": ["Our DFT code, r²SCAN single point (16 atoms, 36 k-points): 14 s on 4 vCPUs (AMD EPYC).", "Our DFT code, HSE06 single point (16 atoms, 54 k-points): 3.7 min on 16 vCPUs (AMD EPYC).", "Our DFT code, r²SCAN single point with band energies (16 atoms, 54 k-points, bands at 4 k-points): 22 s on 4 vCPUs (AMD EPYC).", "Our DFT code, r²SCAN DFPT Γ-point phonons, permittivity and Born charges with their ground state (16 atoms, 72 k-points, 294-point k-mesh for the density and further k-points of its own for the field's response): 3.9 min on 16 vCPUs (AMD EPYC).", "pydefect, finite-size charge corrections, 29 runs: 2 to 5 s each on 4 vCPUs (AMD EPYC), summing to 69 s.", "Its runs, timed or not, include those on the perfect crystal, and any on an element, but not those behind its hull of competing phases."]}}